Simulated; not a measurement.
{"formula": "CeCu3Mn4O12", "space_group": "Im-3", "property": "magnetic ordering temperature, exchange couplings and magnons", "method": {"name": "r²SCAN linear response, with a classical Monte Carlo", "program": "The DFT code and UppASD 6.0.2"}, "notes": ["The spins are turned slightly, with all the electrons free to relax, and the energy is mapped on E = −Σ J e·e over pairs of unit vectors, so a positive J favours parallel spins.", "The response leaves out the U with which the crystal was relaxed.", "The Curie–Weiss temperature is much rougher than an ordering temperature, and can have the wrong sign where couplings compete.", "A coupling's neighbours are the number of such pairs that an atom of its first site has, on average.", "The remaining notes are on the crystal's structure and ground state.", "r²SCAN+U can choose the wrong magnetic order, or give one to a crystal that really has none."], "caution": "Some of these results are doubtful; see the notes after them.", "structure": {"cell": {"a": 7.323}, "sites": [["Ce", "2a", 0, 0, 0], ["Cu", "6b", 0, 0.5, 0.5], ["Mn", "8c", 0.25, 0.25, 0.25], ["O", "24g", 0, 0.1758, 0.2978]], "relaxed_in": "r²SCAN+U (U = 1 eV on Ce and 1.7 eV on Mn)", "starting_structure": "a calculated one from the Materials Project"}, "values": {"curie_temperature_K": 465, "mean_field_temperature_K": 537, "curie_weiss_temperature_K": 537, "model_keeps_the_order": true, "magnon_bandwidth_meV": 125, "spin_wave_stiffness_meV_Å2": 435, "exchange_stiffness_pJ_per_m": 9.6, "mean_spins_with_what_they_induce_μB": {"Mn": 2.72}, "chief_couplings": [{"pair": "Mn–Mn", "distance_Å": 3.66, "neighbours": 6, "J_meV": 10.5}, {"pair": "Mn–Mn", "distance_Å": 5.18, "neighbours": 6, "J_meV": 4.6}, {"pair": "Mn–Mn", "distance_Å": 5.18, "neighbours": 6, "J_meV": 3.3}, {"pair": "Mn–Mn", "distance_Å": 6.34, "neighbours": 6, "J_meV": 1.4}, {"pair": "Mn–Mn", "distance_Å": 6.34, "neighbours": 2, "J_meV": 0.8}, {"pair": "Mn–Mn", "distance_Å": 7.32, "neighbours": 6, "J_meV": 3.4}]}, "ground_state": {"method": "r²SCAN+U", "program": "dft", "energy_above_hull_meV_per_atom": 0, "magnetic_order": "ferrimagnetic"}, "notes_on_the_results": {"notes": ["An oxide or a halide without a gap is often a false metal, whose couplings can be far from the real crystal's.", "In this calculation it is a metal. The moments on Ce (0.13 μB) and Cu (0.56 μB) count as induced, and not as spins. Induced moments are by Hirshfeld's partitioning.", "All of one atom's couplings add up to: Mn +139 meV. The model fades them out between 12 and 24 Å, and each sum is of the faded ones, though the chief couplings are given whole.", "In the model this order is stable against every small turn, so no spiral, canting or other order lies lower.", "The magnons are from linear spin-wave theory without anisotropy. The higher magnons would be broadened by the electrons' spin flips.", "The response is on a k-mesh of 512 points, with a smearing of 0.1 eV.", "A metal's distant couplings converge slowly. In our test on 142 metals of up to 16 atoms, by the force theorem, a k-mesh 1.5 times as fine, with the couplings faded out by 36 Å, changed the mean-field temperature by a median 1%. It changed those stiffnesses and magnon speeds that we would give as values by a median 3%, and one in ten by over 14%, and it reversed the order's stability against small turns in 9 of the metals.", "The remaining notes are on the crystal's structure and ground state.", "The Mn ions lie on a symmetry axis and, by a rough count from the net moment, may have their d level partly filled, and no run started from a Jahn–Teller distortion that alternates from ion to ion. So r²SCAN+U could have missed a gap that needs such a distortion, or an order of the orbitals or charges.", "The crystal comes out as a metal with its U, which suits insulators: a U favours moments, and an order of charges or orbitals that would open a gap can be missed."]}, "run_times": {"this_property": ["r²SCAN single point (20 atoms, 5×5×5 k-mesh, spin-polarised, light settings): 37 s on 4 vCPUs (AMD EPYC).", "r²SCAN single point with exchange couplings (20 atoms, 8×8×8 k-mesh, spin-polarised): 21 min on 8 vCPUs (Intel Xeon).", "UppASD, classical Heisenberg Monte Carlo temperature scan with the model's ground state and spin waves (4 spins and 2,376 couplings per cell, supercells of some thousands of spins): 7.6 min on 2 vCPUs (AMD EPYC).", "Together these used 3.1 vCPU-hours."]}}